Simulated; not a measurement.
{"formula": "Ba2Se3", "space_group": "Cmc2_1", "property": "refractive index and optical absorption", "method": {"name": "r²SCAN+rVV10 by independent particles, moved to HSE06's gap, without excitons, local fields, phonons or spin–orbit coupling", "program": "dft", "known_error": "In our tests on 54 crystals with direct gaps over 1.2 eV, it missed the refractive index measured below the gap by 3% on average, while Abbe numbers were about a quarter too high, and absorption near the edge was often only half the measured."}, "notes": ["Local fields, which are strong in a molecule or a molecular ion, would lower the index most along its bonds, and can halve the birefringence.", "The onsets share the error of HSE06's gap. In our tests on 150 semiconductors to which it gave 1 to 4 eV, HSE06 missed the measured gap by 0.3 eV on average, and was up to about 1 eV too narrow in ionic ones.", "Coordinates of k are in the reciprocal axes of the conventional cell.", "The remaining notes are on the crystal's structure and ground state.", "The gap in r²SCAN+rVV10 is typically 20 to 30% too narrow, by our tests."], "caution": "The crystal's structure or ground state is in some doubt; see the notes after the results.", "structure": {"cell": {"a": 8.543, "b": 9.035, "c": 8.46}, "sites": [["Ba", "8b", 0.2421, 0.1344, 0], ["Se", "4a", 0, 0.098, 0.3135], ["Se", "4a", 0, 0.2827, 0.7545], ["Se", "4a", 0, 0.4439, 0.227]], "relaxed_in": "r²SCAN+rVV10", "starting_structure": "a calculated one from the Alexandria database"}, "values": {"refractive_index_at_long_wavelengths": 2.67, "electronic_permittivity": 7.14, "refractive_index_at_589_nm": 3.52, "refractive_index_at_589_nm_by_polarisation": {"along a": 2.43, "along b": 5.05, "along c": 2.42}, "birefringence_at_long_wavelengths": 1.055, "birefringence_at_589_nm": 2.637, "abbe_number": null, "onset_of_direct_absorption_at_1_per_μm_eV": 2.21, "onset_above_band_gap_eV": 0.11, "onset_of_direct_absorption_at_10_per_μm_eV": 2.36, "direct_absorption_at_589_nm_per_μm": 0.027, "efficiency_of_an_ideal_solar_cell_0.5_μm_thick_by_direct_absorption_percent": 17.4}, "ground_state": {"method": "r²SCAN+rVV10", "program": "dft", "energy_above_hull_meV_per_atom": 85, "magnetic_order": "none"}, "notes_on_the_results": {"notes": ["Every transition is moved up by 0.46 eV, which makes the least direct gap 2.10 eV, as in HSE06. That is also its band gap.", "The transition across r²SCAN+rVV10's least direct gap, at the zone-boundary point k = (0.5, 0.5, 0), is forbidden or nearly so: its Kane energy 2|p|²/m is under 0.01 eV. The first transition at that point whose mean Kane energy is 1 eV or more lies 0.29 eV higher.", "Some polarisation reaches 1 per μm at 2.18 eV, and at 2.98 eV all of them do, a spread of 0.80 eV. By axis, it is first reached at 2.98 eV along a, 2.18 eV along b and 2.42 eV along c.", "Up to 9 eV, the mean ε₂, smoothed by 0.1 eV, has peaks of 17 at 2.5 eV and 8.3 at 6.5 eV.", "Light of 589 nm lies above the direct gap, so the index there is the real part of a complex one, which we haven't tested and which can change fast with the wavelength. The mean index doesn't rise from 656 nm to 486, where it is 3.18 and 2.36, so it has no Abbe number.", "Sunlight (AM1.5G) offers 12.4 mA/cm² above the band gap of 2.10 eV, of which a film 500 nm thick on a mirror, with no reflection at its front, absorbs 10.5. With only the radiative loss of a perfect absorber with that gap, a film's efficiency would be 17.4%.", "The remaining notes are on the crystal's structure and ground state.", "Another structure of this formula, one from Alexandria in space group P-1, lies 15 meV per atom below the crystal."]}, "run_times": {"this_property": ["HSE06 single point with band energies (10 atoms, 32 k-points, bands at 1 k-point): 21 s on 16 vCPUs (AMD EPYC).", "r²SCAN+rVV10 single point with independent-particle optics (10 atoms, 60 k-points, 30-point k-mesh for the optics, 145 bands, k·p interpolation between the k-points): 69 s on 4 vCPUs (AMD EPYC).", "r²SCAN+rVV10 single point with independent-particle optics (10 atoms, 60 k-points, 1 k-point for the optics, 40 empty bands): 37 s on 4 vCPUs (AMD EPYC).", "Together these used 13 vCPU-minutes."]}}